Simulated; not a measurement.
{"formula": "Li2CeSnS4", "space_group": "P2/m", "property": "a calculation that gave no result", "of": {"calculation": "magnetocrystalline anisotropy", "settings": {"functional": "r2SCAN", "self-consistent": false}}, "method": {"name": "magnetocrystalline anisotropy, for the crystal as relaxed in r²SCAN", "program": "dft"}, "notes": ["The remaining notes are on the crystal's structure and ground state.", "r²SCAN leaves the 4f electron of trivalent Ce at the Fermi level, which can make an insulator a metal. A partly filled 4f shell has several states in r²SCAN, and a calculation can end in one that is up to 0.1 eV per atom above the lowest.", "r²SCAN can give a metal moments that are too large, or that the real one lacks, and can choose the wrong order."], "caution": "The crystal's structure or ground state is in some doubt; see the notes after the results.", "structure": {"cell": {"a": 6.599, "b": 3.942, "c": 6.925, "beta": 110.49}, "sites": [["Li", "1a", 0, 0, 0], ["Li", "1f", 0, 0.5, 0.5], ["Ce", "1e", 0.5, 0.5, 0], ["Sn", "1g", 0.5, 0, 0.5], ["S", "2m", 0.2444, 0, 0.7408], ["S", "2n", 0.2432, 0.5, 0.2487]], "relaxed_in": "r²SCAN", "starting_structure": "a calculated one from the Alexandria database"}, "ground_state": {"method": "r²SCAN", "program": "dft", "energy_above_hull_meV_per_atom": 79, "magnetic_order": "ferromagnetic", "kind_of_order_is_decided_in_this_method": false}, "notes_on_the_results": {"notes": ["The anisotropy is not settled, since the spins' response to spin–orbit coupling could not be solved.", "The remaining notes are on the crystal's structure and ground state.", "The magnetic order is undecided, since the lowest states are too close to rank with confidence."]}, "run_times": {"this_calculation": ["r²SCAN single point with force-theorem magnetic anisotropy, stopped by an error (8 atoms, 252 k-points, spin-polarised): 41 s on 16 vCPUs (Intel Xeon)."]}}